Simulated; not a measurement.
{"step": "SiH4* + Cl* → SiH3* + HCl*", "face": "tetragonal MoSi₂(112)", "about": "Part of a network of reactions for the thermal atomic layer deposition of MoSi2 on itself. The slab was cut from the crystal at rev-vdW-DF2's lattice (a = 3.215, c = 7.867 Å), and is 8.3 Å thick, with its lowest 57% of atoms held and Si outermost. In rev-vdW-DF2 it had the lowest surface energy of 19 endings of 9 low-index faces that aren't polar, each in its smallest cell, at chemical potentials midway between those of the film's equilibria with its two neighbouring solids. In rev-vdW-DF2's tests of this slab with Cl, CO and an adatom, a finer k-mesh than the energies' moved an energy of adsorption by up to 0.02 eV (1.8%), a wider cell (where the site was the same) by 0.03 eV (2.3%), and more held layers by 0.09 eV (7.4%), where the percentages are of those energies' mean size. Its outer atoms shift off their symmetric places, in patterns that lie within 0.02 eV a cell of one another. The film is taken to be this form of the crystal, though it may grow in another, or be amorphous.", "method": "Plane-wave PAW DFT in our DFT code. rev-vdW-DF2 made the structures and vibrations, from starts that learned potentials proposed, and r²SCAN+rVV10, optB88-vdW and RPBE are single points on those structures. optB88-vdW is close kin to rev-vdW-DF2, so their agreement shows little, and RPBE has no dispersion, so it binds large fragments too weakly. A star marks what is adsorbed. Each fragment is alone in its cell on a clean face, where a film that grows is crowded and rough. Energies are electronic, with no zero-point energy unless they say so. The slab is Mo24Si60, with its lowest 48 atoms held, in a cell of 1.24 nm² by 25 Å, with a dipole correction. Its k-mesh is 2×2 shifted for structures and 3×3 for energies, which are extrapolated from a Gaussian smearing of 0.2 eV. Each energy had a search for lower electronic states. rev-vdW-DF2's also tested for a magnet, and the other methods have spin only where it found one. Wavenumbers are with the slab held still, so by the reduced mass the stretch of a bond to one of its atoms is too low, by up to about half where that atom is much the lighter. Reactants and products are each at their lowest found, and apart, from runs that aren't among those timed here. For a metal complex that any cycle doses, a whole silane, H2, O2, O3 and N2O, that is only among the forms in which it lands from the gas. Atoms count as bonded within 1.22 times the sum of their covalent radii plus 0.1 Å, and hollows of different stacking aren't told apart.", "search": "The learned potential PET-MAD began 18 scans and 40 guesses with the bonds half made, and refined the lowest, which it also tried at 24 other places. Another learned potential climbed from 32 copies of the lowest tops. DFT tried 3 of the lowest paths, and a lower one may exist. Moves between sites and conformers are taken to be faster than the step. One calculator jumped between all these structures, which is the likely cause of any warning on its trajectory's energy.", "known_errors": ["Against 15 barriers of small molecules on Ru, Rh, Ir and NiAl, derived from measurements (three are those of functionals that match molecular beams, one of them RPBE), the mean absolute error was 0.41 eV (46% of the mean size) in rev-vdW-DF2, 0.50 (55%) in r²SCAN+rVV10, 0.35 (39%) in optB88-vdW and 0.16 (18%) in RPBE. On average rev-vdW-DF2 put the 7 from the gas 0.56 eV (77%) too low, the 5 splittings on the surface 0.29 eV (31%) too low and the 3 recombinations 0.28 eV (22%) too high. In rev-vdW-DF2, 29 differences between them of over 0.2 eV (0.87 on average) were 58% off, and 86% had the right sign. So rev-vdW-DF2 missed our pass mark (0.2 eV and 25%, with differences under 50% off and 85% right in sign). RPBE met it. Trends between faces are barely tested. No measured case had a halogen, a precursor or a large ligand, or was on Mo or a silicide.", "A random 162 steps were searched again on PET-MAD alone, about three times as hard and from another seed. In rev-vdW-DF2 its top was over 0.1 eV lower (about 14% of a typical barrier) in 24, and that much higher in 11. Only 10 of the lower ones were converged saddles that lead to the products, and those were at most 0.5 eV lower.", "As a test of the program alone, VASP made r²SCAN+rVV10 single points on the same structures for 1099 steps of smaller fragments without spin. Its barriers differed from our DFT code's by a mean 0.004 eV (0.6% of their mean size), and by at most 0.03."], "outcome": "The top is a saddle that was converged on DFT's forces, with a negative curvature along its mode. DFT relaxations from its two sides gave the structures before and after it. Those could stop at 0.05 eV/Å, so either may be a shelf and no true minimum.", "top_above_the_reactants_eV": {"rev-vdW-DF2": 1.46, "r²SCAN+rVV10": 1.52, "optB88-vdW": 1.56, "RPBE": 1.65, "range": "0.19 eV, 12% of their mean size (0.10 eV without RPBE)"}, "reaction_energy_eV": {"rev-vdW-DF2": 0.67, "r²SCAN+rVV10": 0.69, "optB88-vdW": 0.73, "RPBE": 0.65, "range": "0.08 eV, 12% of their mean size (0.06 eV without RPBE)", "signs": "agree"}, "rates": {"about": "By transition-state theory, at kT/h over the highest in free energy of the top and the two sides, with no tunnelling, diffusion or count of equivalent paths. Where two fragments meet, a constant is per site, and is to be multiplied by both coverages. The adsorbate's atoms vibrate harmonically on a rigid slab, with imaginary modes and those under 50 cm⁻¹ raised to that, which understates the entropy of what is loosely bound.", "°C": [200, 300, 400], "forward": {"rev-vdW-DF2_zero_point_change_to_the_top_eV": -0.09, "rev-vdW-DF2_prefactor_over_the_top_at_300_°C_per_s": "2.3e+11", "log10_rate_constant_per_s": {"rev-vdW-DF2": [-3.2, -0.7, 1.1], "r²SCAN+rVV10": [-3.9, -1.3, 0.6], "optB88-vdW": [-4.3, -1.6, 0.4], "RPBE": [-5.3, -2.4, -0.3], "range": [2.1, 1.7, 1.4], "range_without_RPBE": [1.1, 0.9, 0.7]}}, "backward": {"rev-vdW-DF2_zero_point_change_to_the_top_eV": -0.07, "rev-vdW-DF2_prefactor_over_the_top_at_300_°C_per_s": "3.4e+11", "log10_rate_constant_per_s": {"rev-vdW-DF2": [3.9, 5.2, 6.2], "r²SCAN+rVV10": [3.4, 4.8, 5.8], "optB88-vdW": [3.4, 4.8, 5.8], "RPBE": [1.6, 3.3, 4.5], "range": [2.3, 1.9, 1.7], "range_without_RPBE": [0.5, 0.4, 0.4]}}}, "in_rev-vdW-DF2": {"apart": {"SiH4*": "no bond to the slab", "Cl*": "Cl to 1 Si", "HCl*": "no bond to the slab", "SiH3*": "Si to 1 Si"}, "along_the_path": {"before": {"eV_against_the_top_on_the_structures_mesh": -0.82, "parting_Si1–H4_Å": 1.5, "forming_H4–Cl6_Å": 3.45, "bonded": "Cl to 1 Si"}, "top": {"eV_against_the_top_on_the_structures_mesh": 0.0, "parting_Si1–H4_Å": 1.8, "forming_H4–Cl6_Å": 1.7, "bonded": "Si to 1 Si; Cl to 1 Si"}, "after": {"eV_against_the_top_on_the_structures_mesh": -0.81, "parting_Si1–H4_Å": 3.79, "forming_H4–Cl6_Å": 1.32, "bonded": "Si to 1 Si"}}, "at_the_top": {"bonds_to_the_slab_Å": {"Si1–Si(s)": [2.52], "Cl6–Si(s)": [2.57]}, "own_bonds_Å": {"Si1–H2": 1.49, "Si1–H3": 1.49, "Si1–H4": 1.8, "Si1–H5": 1.5, "H4–Cl6": 1.7}, "bader_charge_e": -0.38, "bader_charges_e": {"Si1": 2.09, "H2": -0.63, "H3": -0.63, "H4": -0.07, "H5": -0.63, "Cl6": -0.51}, "work_function_eV": {"clean": 4.58, "with_it": 4.69}, "largest_move_of_a_slab_atom_Å": 0.14, "wavenumbers_cm-1": "800i 48 54 78 135 190 207 232 446 452 726 824 886 912 1050 2106 2141 2177", "structure_Å": "Si1 0.00 0.00 2.49; H2 -0.51 -0.98 3.50; H3 -0.04 1.40 3.00; H4 -1.65 0.04 1.77; H5 1.41 -0.37 2.12; Cl6 -3.26 0.39 2.20; Si(s) -0.62 -0.06 0.05; Si(s) -3.22 0.73 -0.34"}}, "notes": ["SiH4* is taken as it lands from the gas, with no full bond from its Si to the slab. A form with one may be much lower, and may be the one in which it lands on another face."], "run_times": ["a search for a fragment's poses with the learned potential PET-MAD (89 atoms): 135 s on 16 vCPUs (AMD EPYC).", "a search for a step's saddles with the learned potential PET-MAD (90 atoms): 2,257 s on 16 vCPUs (AMD EPYC).", "rev-vdW-DF2 search for a saddle and its ends in our DFT code, with the learned potential PET-MAD choosing the steps (90 atoms): 1,014 s on 16 vCPUs (AMD EPYC).", "rev-vdW-DF2 relaxation of a slab in our DFT code (84 atoms): 23 s on 16 vCPUs (AMD EPYC).", "rev-vdW-DF2 single point on a slab in our DFT code, with a search for lower electronic states, 3 runs (84 to 90 atoms): 16 to 315 s each on 16 vCPUs (AMD EPYC).", "r²SCAN+rVV10 single point on a slab in our DFT code, with a search for lower electronic states, 2 runs (84 to 90 atoms): 92 to 131 s each on 16 vCPUs (AMD EPYC).", "optB88-vdW single point on a slab in our DFT code, with a search for lower electronic states, 2 runs (84 to 90 atoms): 29 to 56 s each on 16 vCPUs (AMD EPYC).", "RPBE single point on a slab in our DFT code, with a search for lower electronic states, 2 runs (84 to 90 atoms): 38 to 41 s each on 16 vCPUs (AMD EPYC).", "searches for saddles and their ends with a learned potential, and not DFT (90 atoms): 7 s on one shared H100.", "rev-vdW-DF2 force constants of an adsorbate by finite differences in our DFT code (90 atoms): 415 s on 16 vCPUs (AMD EPYC)."]}